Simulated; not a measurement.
{"formula": "Rb2Pu(BO3)2", "space_group": "R-3m", "property": "orbital make-up of the electronic states", "method": {"name": "r²SCAN+U (U = 1 eV on Pu), with Löwdin's projections of the states", "program": "dft", "known_error": "We haven't tested it with a U on an f shell, and without a U another choice of orbitals often changes a share by 10 to 60% of itself, and typically moves a centre by 0.1 eV, or by 0.3 for an early metal's d and 0.7 for a metal's p."}, "notes": ["The DFT code projects the states on free atoms' orbitals, made orthogonal by Löwdin's method, and our own script averages over energy, so counts and shares are approximate.", "A shell's centre is the mean energy of the middle 80% of its filled states, over all its element's atoms, and its marks are the means around their 10% and 90% points. Its count includes its share of the bonds, so a formally empty shell has one too.", "What a shell has below the lowest energy that is counted, as in the 2s bands of N, O and F, is left out, so its count can be short.", "Energies are from the valence-band top, and states are counted down to −12 eV, or −17 for Rb 4p. A shell may have gaps between its marks, so its centre is a mean and needn't be a level. Weight in a distant band can pull a mark far out, and the centre too.", "The U lowers the filled states of the shell that it acts on and raises the empty ones, so these figures depend on its size.", "In reality the 5f states of Pu are much changed by spin–orbit coupling and by correlation, which are left out, so their figures are only a rough guide.", "The shares of the highest filled and the lowest empty state are means over any states that are degenerate with them. Those within 0.3 eV can differ, since a flatter band nearby can outweigh that state.", "The rest of the states lies in shells that aren't named, such as most elements' outer s, or in no orbital, as between the atoms. Most metals' empty p shells aren't projected on, so their neighbours' counts and shares take in part of that weight.", "The d shell of Pu is wide enough to take in part of the neighbours' states, so its weight in the filled states can be too high.", "These states are calculated without spin–orbit coupling, which would split Rb 4p.", "The remaining notes are on the crystal's structure and ground state.", "r²SCAN+U can choose the wrong magnetic order, or give one to a crystal that really has none."], "caution": "The crystal's structure or ground state is in some doubt; see the notes after the results.", "structure": {"cell": {"a": 5.525, "c": 18.713}, "sites": [["Rb", "6c", 0, 0, 0.2094], ["Pu", "3a", 0, 0, 0], ["B", "6c", 0, 0, 0.403], ["O", "18h", 0.1442, 0.8558, 0.5963]], "relaxed_in": "r²SCAN+U (U = 1 eV on Pu)", "starting_structure": "a calculated one from the Alexandria database"}, "values": {"filled_shells": {"Rb 4p": {"electrons_per_atom": 5.9, "centre_eV": -9.86, "lower_mark_eV": -10.1, "upper_mark_eV": -9.5}, "Pu 6d": {"electrons_per_atom": 1.5, "centre_eV": -4.09, "lower_mark_eV": -7.4, "upper_mark_eV": -2.0}, "Pu 5f": {"electrons_per_atom": 4.7, "centre_eV": -1.54, "lower_mark_eV": -3.6, "upper_mark_eV": -0.5}, "B 2p": {"electrons_per_atom": 1.0, "centre_eV": -4.75, "lower_mark_eV": -5.8, "upper_mark_eV": -3.7}, "O 2p": {"electrons_per_atom": 4.9, "centre_eV": -3.14, "lower_mark_eV": -6.0, "upper_mark_eV": -1.2}}, "shares_within_0.3_eV_of_the_valence_band_top_percent": {"O 2p": 56, "Pu 5f": 40, "Pu 6d": 1, "the rest": 2}, "shares_within_0.3_eV_of_the_conduction_band_bottom_percent": {"Pu 5f": 89, "O 2p": 7, "B 2p": 1, "the rest": 2}, "shares_of_the_highest_filled_state_percent": {"O 2p": 64, "Pu 5f": 34, "the rest": 2}, "shares_of_the_lowest_empty_state_percent": {"Pu 5f": 92, "B 2p": 4, "O 2p": 2, "the rest": 2}, "other_spins_edge_below_the_valence_band_top_eV": 0.54, "other_spins_edge_above_the_conduction_band_bottom_eV": 1.04, "top_and_bottom_have_opposite_spins": false}, "ground_state": {"method": "r²SCAN+U", "program": "dft", "energy_above_hull_meV_per_atom": 26, "magnetic_order": "ferromagnetic", "kind_of_order_is_decided_in_this_method": false}, "notes_on_the_results": {"notes": ["The highest energy at which Rb 4p holds most of the states is −9.46 eV, and the next band begins 2.40 eV above that.", "The remaining notes are on the crystal's structure and ground state.", "The ground state's moments on plutonium are the spins alone, without the orbital moments that spin–orbit coupling brings. The real moments on plutonium, and their order, may be quite different, or they may vanish.", "The magnetic order is undecided, since the lowest states are too close to rank with confidence.", "An order of the f orbitals strains the crystal by up to 0.3% and shifts atoms by up to 0.02 Å, which is averaged out in the structure that is given.", "The electrons with a U may settle in several states, and this is the lowest that a search found in this cell."]}, "run_times": {"this_property": ["r²SCAN+U single point with density of states (11 atoms, 144 k-points, 1,521-point k-mesh for the density of states, spin-polarised): 65 s on 16 vCPUs (Intel Xeon)."]}}